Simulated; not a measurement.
{"formula": "CuAlTe2", "space_group": "I-42d", "property": "point defect", "of": {"defect": "V on Cu's site"}, "method": {"name": "HSE06 supercell at one k-point, with the atoms held where r²SCAN+rVV10 left them after a search in PBEsol, and corrected for its size", "program": "VASP 6.6.1, with our DFT code for the band gap and the permittivities, and pydefect 0.10.1 for the correction", "known_error": "Twelve levels of V to Ni in five semiconductors, none an oxide or halide, lay 0.2 eV too near the valence band on average and up to 0.75."}, "notes": ["Charges from +4 to −4 were calculated, in a supercell of 48 atoms whose images lie 11.2 Å apart. There, at one mean-value k-point, away from Γ, VASP relaxed 43 defect structures with PBEsol, and then, with r²SCAN+rVV10, the best at each charge that the defect held. A relaxation stops, often at its first step in the second functional, once it is predicted to gain under 4 meV more in the first or 8 meV in the second, and that gain is counted. One that runs out of steps may have up to 50 meV left. The size correction (after Kumagai and Oba) uses a static permittivity of 9.9 to 10.3 by axis.", "Only the nearest neighbours are listed, so longer bonds may be left out.", "The remaining notes are on the crystal's structure and ground state.", "r²SCAN+rVV10 puts Cu's and Ag's filled d levels too high, so such a compound's gap is typically 0.6 to 1.1 eV too narrow, and can close.", "With spin–orbit coupling a gap in r²SCAN+rVV10 is usually too narrow, so it needn't be nearer the real one than the gap without."], "caution": "Some of these results are doubtful; see the notes after them.", "structure": {"cell": {"a": 6.014, "c": 11.955}, "sites": [["Cu", "4a", 0, 0, 0], ["Al", "4b", 0, 0, 0.5], ["Te", "8d", 0.2408, 0.25, 0.125]], "relaxed_in": "r²SCAN+rVV10", "starting_structure": "a calculated one from the Materials Project"}, "values": {"host_band_gap_eV": 2.26, "stable_charges": null, "transition_levels": [{"charges": "+1/0", "above_valence_band_eV": 1.2, "below_conduction_band_eV": 1.06}, {"charges": "0/-3", "above_valence_band_eV": null, "below_conduction_band_eV": null}]}, "ground_state": {"method": "r²SCAN+rVV10", "program": "our DFT code", "energy_above_hull_meV_per_atom": 0, "magnetic_order": "none"}, "notes_on_the_results": {"notes": ["VASP then ran HSE06 on seven of the defect's structures and on the perfect cell, with the atoms held. Those are the states that were stable in r²SCAN or might become so, and the hybrid hasn't tested any other charge. The valence-band top is the perfect cell's highest level, moved by r²SCAN's step from its k-point to the true top, and the gap of 2.3 eV is HSE06's by our DFT code. These values leave out spin–orbit coupling, which narrows the ground state's gap by 0.16 eV.", "The study in r²SCAN has these doubts. The closed shell at a charge of −2 came out unstable beside a stable open one, from whose structure it wasn't started. So a lower form or spin of it may have been missed, and its energy and levels aren't settled. The hybrid ran only on its structures, so a level beside a charge of −2 isn't settled here either.", "As the Fermi level rises through the gap, the defect's charge seems to go from +1 to 0, then −3. (+1/0) lies 1.20 eV above the valence-band top and 1.06 eV below the conduction-band bottom. (0/−3) isn't settled, and came out 2.15 eV above the valence-band top and 0.11 eV below the conduction-band bottom. It takes more than one electron at once (negative U), and there the charge −1 lies 0.08 eV higher and −2 lies 0.83 eV higher.", "Counting from the valence-band top, the study from r²SCAN+rVV10's energies, in the same gap, has (+2/+1) at 0.11 eV; (+1/0) at 1.23 eV; (0/−1) at 1.97 eV; (−1/−3) at 2.09 eV. Not all of that study's levels are settled.", "At a charge of +1, with three unpaired electrons and 94% of the atoms' spin on one V, it has 4 Te at 2.70 to 2.73 Å, where Cu had 4 Te at 2.57 Å. At a charge of 0, with four unpaired electrons and 92% of the atoms' spin on one V, it has 4 Te at 2.68 to 2.73 Å, where Cu had 4 Te at 2.57 Å. At a charge of −3, with one unpaired electron and 83% of the atoms' spin on one V, it has 2 Al at 2.52 Å and 4 Te at 2.69 to 2.78 Å, where Cu had 4 Te at 2.57 Å, and lies 0.5 Å off the site, and 2 Al atoms have moved 1.7 Å towards the defect's site.", "Where V has a partly filled d or f shell, its levels are less sure, since its structures and spins are r²SCAN's, and a hybrid too can misplace such a shell. That near the conduction-band bottom, and at so high a charge, (0/−3) may not lie in the gap at all, given the error of the correction for the cell's size."]}, "run_times": {"this_property": ["Our DFT code, r²SCAN single point, 2 runs (8 atoms): 8 s (75 k-points) and 12 s (200 k-points) on 4 vCPUs (AMD EPYC).", "Our DFT code, r²SCAN single point with band energies, 3 runs (8 atoms): from 6 s (5×5×5 k-mesh, bands at 4 k-points) to 10 s (75 k-points, bands at 49 k-points) on 4 vCPUs (AMD EPYC), summing to 23 s.", "Our DFT code, HSE06 single point with band energies (8 atoms, 75 k-points, bands at 4 k-points): 73 s on 16 vCPUs (AMD EPYC).", "Our DFT code, r²SCAN DFPT Γ-point phonons, permittivity and Born charges with their ground state (8 atoms, 75 k-points, 7×7×7 k-mesh for the density and further k-points of its own for the field's response): 46 s on 16 vCPUs (AMD EPYC).", "pydefect, finite-size charge corrections, 55 runs: 2 to 4 s each on 4 vCPUs, summing to 2.0 min.", "Its runs, timed or not, include those on the perfect crystal, and the semilocal search for the defect's structures."]}}